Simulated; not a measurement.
{"series": "recombinative desorption, as the reaction changes (crystal: Ge; face: (001)-2×1; cover of the other sites: none; site: neighbouring atoms of two dimers in one row; strain: strained by +1.5% in its plane)", "what_changes": "the reaction", "about": "These values are gathered from the members' own records, and the series may have further members that aren't given here. A pair of members is compared in the methods that have both. The methods disagree on it if two put it in opposite orders, each by more than any stated margin, and it's otherwise too close to tell if one is within that margin. Signs are counted likewise. A percentage is null where the mean size is within the margin. Agreement between methods doesn't show that they're right.", "quantities": [{"quantity": "the barrier from the lowest earlier minimum on the surface to the saddle, in eV", "methods_and_checks": ["Plane-wave PAW DFT on slabs in the DFT code, with no zero-point terms. A learned potential proposed the structures, r²SCAN+rVV10 converged them, and any other method is a single point on those. This sort of step missed our check against measurements. Against 6 measured barriers to the desorption of H₂ from Si, Ge and diamond, and of HCl and HBr from Ge, with zero-point terms added and the lowest of our mechanisms for each, r²SCAN+rVV10 was off by 0.33 eV on average (15% of their mean size), and too high in 4. On the same structures the error was 0.34 eV (15%) in HSE06-D3(BJ), 0.43 eV (19%) in rev-vdW-DF2, 0.49 eV (21%) in RPBE. Of 8 differences over 0.3 eV between those cases, r²SCAN+rVV10 had the right sign in 8, and was off by 0.63 eV (39%) on average. Most of the references rest on desorption peaks with an assumed prefactor, and are uncertain by about 15%. The largest misses, on diamond, are each for one mechanism. RPBE has no dispersion term, so can put a state that dispersion binds, as it does a large adsorbed molecule, far too high. The methods' agreement is therefore also counted without it."], "members": [{"member": "Cl* + H* → HCl(g), at neighbouring atoms of two dimers in one row (Ge–Cl and Ge–H)", "r²SCAN+rVV10": 1.43, "HSE06-D3(BJ)": 1.42, "rev-vdW-DF2": 1.2, "RPBE": 1.24}, {"member": "H* + H* → H₂(g), at neighbouring atoms of two dimers in one row (Ge–H and Ge–H)", "r²SCAN+rVV10": 1.58, "HSE06-D3(BJ)": 1.66, "rev-vdW-DF2": 1.3, "RPBE": 1.35}], "agreement": {"margin": 0.03, "all methods but RPBE": {"on_each_member's_sign": {"agree": 2, "disagree": 0}, "on_each_pair's_order": {"agree": 1, "disagree": 0}}, "all methods": {"on_each_member's_sign": {"agree": 2, "disagree": 0}, "on_each_pair's_order": {"agree": 1, "disagree": 0}}, "HSE06-D3(BJ) against r²SCAN+rVV10": {"on_each_member's_sign": {"agree": 2, "disagree": 0}, "on_each_pair's_order": {"agree": 1, "disagree": 0}, "mean_difference": 0.035, "mean_absolute_difference_as_percent_of_the_mean_size": 3.0, "mean_absolute_difference_in_changes_between_members_as_percent_of_their_mean_size": 60.0}, "rev-vdW-DF2 against r²SCAN+rVV10": {"on_each_member's_sign": {"agree": 2, "disagree": 0}, "on_each_pair's_order": {"agree": 1, "disagree": 0}, "mean_difference": -0.255, "mean_absolute_difference_as_percent_of_the_mean_size": 16.9, "mean_absolute_difference_in_changes_between_members_as_percent_of_their_mean_size": 33.3}, "RPBE against r²SCAN+rVV10": {"on_each_member's_sign": {"agree": 2, "disagree": 0}, "on_each_pair's_order": {"agree": 1, "disagree": 0}, "mean_difference": -0.21, "mean_absolute_difference_as_percent_of_the_mean_size": 14.0, "mean_absolute_difference_in_changes_between_members_as_percent_of_their_mean_size": 26.7}}}, {"quantity": "the largest rise on the whole way from the reactants to the products, any desorption included, in eV", "methods_and_checks": ["Plane-wave PAW DFT on slabs in the DFT code, with no zero-point terms. A learned potential proposed the structures, r²SCAN+rVV10 converged them, and any other method is a single point on those. This sort of step missed our check against measurements. Against 6 measured barriers to the desorption of H₂ from Si, Ge and diamond, and of HCl and HBr from Ge, with zero-point terms added and the lowest of our mechanisms for each, r²SCAN+rVV10 was off by 0.33 eV on average (15% of their mean size), and too high in 4. On the same structures the error was 0.34 eV (15%) in HSE06-D3(BJ), 0.43 eV (19%) in rev-vdW-DF2, 0.49 eV (21%) in RPBE. Of 8 differences over 0.3 eV between those cases, r²SCAN+rVV10 had the right sign in 8, and was off by 0.63 eV (39%) on average. Most of the references rest on desorption peaks with an assumed prefactor, and are uncertain by about 15%. The largest misses, on diamond, are each for one mechanism. RPBE has no dispersion term, so can put a state that dispersion binds, as it does a large adsorbed molecule, far too high. The methods' agreement is therefore also counted without it."], "members": [{"member": "Cl* + H* → HCl(g), at neighbouring atoms of two dimers in one row (Ge–Cl and Ge–H)", "r²SCAN+rVV10": 1.81, "HSE06-D3(BJ)": 1.73, "rev-vdW-DF2": 1.48, "RPBE": 1.24}, {"member": "H* + H* → H₂(g), at neighbouring atoms of two dimers in one row (Ge–H and Ge–H)", "r²SCAN+rVV10": 1.58, "HSE06-D3(BJ)": 1.66, "rev-vdW-DF2": 1.3, "RPBE": 1.35}], "agreement": {"margin": 0.03, "all methods but RPBE": {"on_each_member's_sign": {"agree": 2, "disagree": 0}, "on_each_pair's_order": {"agree": 1, "disagree": 0}}, "all methods": {"on_each_member's_sign": {"agree": 2, "disagree": 0}, "on_each_pair's_order": {"agree": 0, "disagree": 1}}, "HSE06-D3(BJ) against r²SCAN+rVV10": {"on_each_member's_sign": {"agree": 2, "disagree": 0}, "on_each_pair's_order": {"agree": 1, "disagree": 0}, "mean_difference": 0.0, "mean_absolute_difference_as_percent_of_the_mean_size": 4.7, "mean_absolute_difference_in_changes_between_members_as_percent_of_their_mean_size": 69.6}, "rev-vdW-DF2 against r²SCAN+rVV10": {"on_each_member's_sign": {"agree": 2, "disagree": 0}, "on_each_pair's_order": {"agree": 1, "disagree": 0}, "mean_difference": -0.305, "mean_absolute_difference_as_percent_of_the_mean_size": 18.0, "mean_absolute_difference_in_changes_between_members_as_percent_of_their_mean_size": 21.7}, "RPBE against r²SCAN+rVV10": {"on_each_member's_sign": {"agree": 2, "disagree": 0}, "on_each_pair's_order": {"agree": 0, "disagree": 1}, "mean_difference": -0.4, "mean_absolute_difference_as_percent_of_the_mean_size": 23.6, "mean_absolute_difference_in_changes_between_members_as_percent_of_their_mean_size": 147.8}}}, {"quantity": "the reaction energy, in eV", "methods_and_checks": ["Plane-wave PAW DFT on slabs in the DFT code, with no zero-point terms. A learned potential proposed the structures, r²SCAN+rVV10 converged them, and any other method is a single point on those. This sort of step missed our check against measurements. Against 6 measured barriers to the desorption of H₂ from Si, Ge and diamond, and of HCl and HBr from Ge, with zero-point terms added and the lowest of our mechanisms for each, r²SCAN+rVV10 was off by 0.33 eV on average (15% of their mean size), and too high in 4. On the same structures the error was 0.34 eV (15%) in HSE06-D3(BJ), 0.43 eV (19%) in rev-vdW-DF2, 0.49 eV (21%) in RPBE. Of 8 differences over 0.3 eV between those cases, r²SCAN+rVV10 had the right sign in 8, and was off by 0.63 eV (39%) on average. Most of the references rest on desorption peaks with an assumed prefactor, and are uncertain by about 15%. The largest misses, on diamond, are each for one mechanism. RPBE has no dispersion term, so can put a state that dispersion binds, as it does a large adsorbed molecule, far too high. The methods' agreement is therefore also counted without it."], "members": [{"member": "Cl* + H* → HCl(g), at neighbouring atoms of two dimers in one row (Ge–Cl and Ge–H)", "r²SCAN+rVV10": 1.81, "HSE06-D3(BJ)": 1.73, "rev-vdW-DF2": 1.48, "RPBE": 1.17}, {"member": "H* + H* → H₂(g), at neighbouring atoms of two dimers in one row (Ge–H and Ge–H)", "r²SCAN+rVV10": 1.04, "HSE06-D3(BJ)": 0.98, "rev-vdW-DF2": 0.65, "RPBE": 0.5}], "agreement": {"margin": 0.03, "all methods but RPBE": {"on_each_member's_sign": {"agree": 2, "disagree": 0}, "on_each_pair's_order": {"agree": 1, "disagree": 0}}, "all methods": {"on_each_member's_sign": {"agree": 2, "disagree": 0}, "on_each_pair's_order": {"agree": 1, "disagree": 0}}, "HSE06-D3(BJ) against r²SCAN+rVV10": {"on_each_member's_sign": {"agree": 2, "disagree": 0}, "on_each_pair's_order": {"agree": 1, "disagree": 0}, "mean_difference": -0.07, "mean_absolute_difference_as_percent_of_the_mean_size": 4.9, "mean_absolute_difference_in_changes_between_members_as_percent_of_their_mean_size": 2.6}, "rev-vdW-DF2 against r²SCAN+rVV10": {"on_each_member's_sign": {"agree": 2, "disagree": 0}, "on_each_pair's_order": {"agree": 1, "disagree": 0}, "mean_difference": -0.36, "mean_absolute_difference_as_percent_of_the_mean_size": 25.3, "mean_absolute_difference_in_changes_between_members_as_percent_of_their_mean_size": 7.8}, "RPBE against r²SCAN+rVV10": {"on_each_member's_sign": {"agree": 2, "disagree": 0}, "on_each_pair's_order": {"agree": 1, "disagree": 0}, "mean_difference": -0.59, "mean_absolute_difference_as_percent_of_the_mean_size": 41.4, "mean_absolute_difference_in_changes_between_members_as_percent_of_their_mean_size": 13.0}}}]}